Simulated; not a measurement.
{"formula": "Sr3WO6", "space_group": "R-3", "property": "point defect", "of": {"defect": "interstitial Sr"}, "method": {"name": "HSE06 supercell at one k-point, with the atoms held where r²SCAN left them after a search in PBEsol, and corrected for its size", "program": "VASP 6.6.1, with our DFT code for the band gap and the permittivities, and pydefect 0.10.1 for the correction"}, "notes": ["Charges from +2 to 0 were calculated, in a supercell of 60 atoms whose images lie 9.8 Å apart. There, at one mean-value k-point, away from Γ, VASP relaxed six defect structures with PBEsol, and then, with r²SCAN, the best at each charge that the defect held. A relaxation stops, often at its first step in the second functional, once it is predicted to gain under 4 meV more in the first or 8 meV in the second, and that gain is counted. One that runs out of steps may have up to 50 meV left. The size correction (after Kumagai and Oba) uses a static permittivity of 11.9 to 13.5 by axis.", "Only its likeliest places were calculated, so a lower one may have been missed. Only the nearest neighbours are listed, so longer bonds may be left out.", "In such a compound of W, HSE06's gap may be too wide as well as too narrow, and the levels' depths err with it.", "The remaining notes are on the crystal's structure and ground state.", "In a wide-gap oxide of Ti, V, Nb, Ta, Mo or W, the gap in r²SCAN is typically 0 to 15% below the measured edge of absorption, by our tests."], "caution": "Some of these results are doubtful; see the notes after them.", "values": {"host_band_gap_eV": 4.73, "stable_charges": [2, 1, 0], "further_charges_may_be_stable": true, "transition_levels": [{"charges": "+2/+1", "above_valence_band_eV": 3.77, "below_conduction_band_eV": 0.96}, {"charges": "+1/0", "above_valence_band_eV": null, "below_conduction_band_eV": null}]}, "structure": {"cell": {"a": 9.828, "c": 11.479}, "sites": [["Sr", "18f", 0.0403, 0.2696, 0.2061], ["W", "3a", 0, 0, 0], ["W", "3b", 0, 0, 0.5], ["O", "18f", 0.0256, 0.1707, 0.9013], ["O", "18f", 0.0259, 0.1764, 0.4071]], "relaxed_in": "r²SCAN", "starting_structure": "a calculated one from the Alexandria database"}, "ground_state": {"method": "r²SCAN", "program": "our DFT code", "energy_above_hull_meV_per_atom": 22, "magnetic_order": "none"}, "notes_on_the_results": {"notes": ["VASP then ran HSE06 on two of the defect's structures and on the perfect cell, with the atoms held. Those are the states that were stable in r²SCAN or might become so, and the hybrid hasn't tested any other charge. The valence-band top is the perfect cell's highest level, moved by r²SCAN's step from its k-point to the true top, and the gap of 4.7 eV is HSE06's by our DFT code. These values leave out spin–orbit coupling, which narrows the ground state's gap by 0.06 eV.", "As the Fermi level rises through the gap, the defect's charge goes from +2 to +1, then 0. (+2/+1) lies 3.77 eV above the valence-band top and 0.96 eV below the conduction-band bottom. (+1/0) isn't settled: at a charge of 0, a further electron may well be held like the one before it, but this method can't show by how much. It isn't known whether the defect can turn negative.", "Counting from the valence-band top, the study from r²SCAN's energies, in the same gap, has (+2/+1) at 3.42 eV; (+1/0) not settled. That study's energy at a charge of +1 isn't plain r²SCAN's, whose self-interaction tends to spread a carrier. The trapped electron's energy is taken from its orbital, as calculated in the same structure without that carrier.", "At a charge of +2, it has 6 O at 2.28 to 2.53 Å. At a charge of +1, with one unpaired electron and 82% of the atoms' spin on one W, it has 6 O at 2.32 to 2.53 Å.", "With self-interaction taken out, the study in r²SCAN traps an electron 1.32 eV from the conduction-band bottom, at a charge of +1. Methods can differ by half an eV or more on such a carrier, even on one structure.", "The remaining notes are on the crystal's structure and ground state.", "The crystal lies 22 meV per atom above another structure of this formula, one from the Materials Project in space group P1."], "on_the_method": {"known_error": "This sort of defect wasn't checked systematically, but donors' levels deeper than 0.1 eV were 0.3 eV from measured ones on average, and anion vacancies' 0.5 eV."}}, "run_times": {"this_property": ["Our DFT code, r²SCAN single point (20 atoms, 32 k-points): 9 s on 4 vCPUs (Intel Xeon).", "Our DFT code, HSE06 single point with band energies (20 atoms, 3×3×3 k-mesh, bands at 1 k-point): 35 s on 16 vCPUs (AMD EPYC).", "Our DFT code, r²SCAN single point with band energies (20 atoms, 54 k-points, bands at 4 k-points): 16 s on 4 vCPUs (Intel Xeon).", "Our DFT code, r²SCAN DFPT Γ-point phonons, permittivity and Born charges with their ground state (20 atoms, 32 k-points, further k-points of its own for the field's response): 34 s on 16 vCPUs (AMD EPYC).", "pydefect, finite-size charge corrections, 14 runs: 2 to 3 s each on 4 vCPUs, summing to 29 s.", "Its runs, timed or not, include those on the perfect crystal, and the semilocal search for the defect's structures."]}}